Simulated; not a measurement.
{"formula": "LuRh2", "space_group": "Fd-3m", "property": "relaxed structure and ground state", "method": {"name": "revPBE", "program": "dft", "in_general": "The crystal is relaxed with density functional theory in a plane-wave PAW code, using revPBE, a GGA functional, with spin. DFT starts from a learned potential's guess (PET-MAD or PET-OMat) where that lies near the starting structure, and from the starting structure too where the guess goes far. A few collinear magnetic orders are tried wherever a moment survives, and the relaxation keeps the starting symmetry unless such an order lowers it. All this is at 0 K, for perfectly ordered crystals, without zero-point energy, spin–orbit coupling, a Hubbard U or long-range dispersion forces."}, "values": {"volume_Å3_per_atom": 17.69, "density_g_per_cm3": 11.91, "formation_energy_eV_per_atom": -0.726, "band_gap_eV": 0.0, "magnetic_order": "none"}, "structure": {"origin_choice": 2, "cell": {"a": 7.516}, "sites": [["Lu", "8a", 0.125, 0.125, 0.125], ["Rh", "16d", 0.5, 0.5, 0.5]], "relaxed_in": "revPBE", "starting_structure": "a measured one from the Crystallography Open Database", "before_relaxation": {"space_group": "Fd-3m", "origin_choice": 2, "cell": {"a": 7.416}, "sites": [["Lu", "8a", 0.125, 0.125, 0.125], ["Rh", "16d", 0.5, 0.5, 0.5]]}}, "measured": ["Measured at an unlisted temperature: a = 7.416 Å (Transactions of the Metallurgical Society of AIME 236, 1509, 1966; COD 1537888). The relaxed volume is 4.1% larger."], "notes_on_the_results": {"notes": ["Relaxed LuRh₂: space group Fd-3m, 6 atoms in the primitive cell, 17.69 Å³ per atom, 11.91 g/cm³", "Neighbours: Lu has 12 Rh at 3.12 Å and 4 Lu at 3.25 Å. Rh has 6 Rh at 2.66 Å and 6 Lu at 3.12 Å [icosahedron].", "Formation energy: −0.726 eV per atom, from hcp Lu (space group P6_3/mmc) and fcc Rh (space group Fm-3m).", "Magnetism: no moments. No lower state came from starting with parallel spins.", "Band gap (revPBE): none, so it is a metal. The density of states at the Fermi level, averaged over about 0.1 eV, is 0.57 per eV per atom."]}, "run_times": {"this_calculation": ["revPBE single point, 5 runs (6 atoms): from 3 s to 8 s (both of those: 7×7×7 k-mesh, spin-polarised, light settings) on 4 vCPUs, summing to 23 s.", "revPBE relaxation (6 atoms, 7×7×7 k-mesh, 6 steps): 4 s on 4 vCPUs (AMD EPYC).", "revPBE single point with band energies (6 atoms, 432 k-points, bands at 83 k-points): 12 s on 4 vCPUs (Intel Xeon).", "Together these used 2.6 vCPU-minutes."]}}